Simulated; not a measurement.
{"formula": "Hg3InAsSCl4", "space_group": "P6_3mc", "property": "electric field gradients and quadrupole couplings", "method": {"name": "r²SCAN+rVV10", "program": "dft", "known_error": "These runs use's own PAW data, which differ from the ground state's."}, "notes": ["The gradients are for atoms at rest. Vzz is the tensor's principal value of largest size. A coupling is the size of eQVzz/h, for the isotope's tabulated quadrupole moment Q (Stone, IAEA, INDC(NDS)-0833, 2021). A site's number counts its element's sites in the structure's order.", "Spin–orbit coupling is left out, which can move the gradients at and beside Hg and In. In our tests it moved some heavy elements' by next to nothing, and Bi's in Bi₂Se₃ by over half.", "We haven't compared a gradient at Hg with measurement, so the known error doesn't cover it.", "The remaining notes are on the crystal's structure and ground state.", "The gap in r²SCAN+rVV10 is typically 20 to 30% too narrow, by our tests."], "values": {"sites": {"Hg": {"Vzz_1e21_V_per_m2": -68.4, "asymmetry": 0.09, "Vzz_axis": "along its bonds to As and S", "isotope": "201Hg", "quadrupole_coupling_size_MHz": 640, "highest_NQR_line_MHz": 321}, "In": {"Vzz_1e21_V_per_m2": 8.09, "asymmetry": 0.0, "isotope": "115In", "quadrupole_coupling_size_MHz": 151, "highest_NQR_line_MHz": 25.2}, "As": {"Vzz_1e21_V_per_m2": -4.71, "asymmetry": 0.0, "isotope": "75As", "quadrupole_coupling_size_MHz": 35.4, "highest_NQR_line_MHz": 17.7}, "S": {"Vzz_1e21_V_per_m2": -6.0, "asymmetry": 0.0, "isotope": "33S", "quadrupole_coupling_size_MHz": 10.1, "highest_NQR_line_MHz": 5.04}, "Cl1": {"Vzz_1e21_V_per_m2": 13.1, "asymmetry": 0.0, "isotope": "35Cl", "quadrupole_coupling_size_MHz": 25.9, "highest_NQR_line_MHz": 13.0}, "Cl2": {"Vzz_1e21_V_per_m2": 16.2, "asymmetry": 0.09, "isotope": "35Cl", "quadrupole_coupling_size_MHz": 31.9, "highest_NQR_line_MHz": 16.0}}}, "structure": {"cell": {"a": 7.37, "c": 11.732}, "sites": [["Hg", "6c", 0.4984, 0.5016, 0], ["In", "2a", 0, 0, 0.2086], ["As", "2b", "1/3", "2/3", 0.8881], ["S", "2b", "1/3", "2/3", 0.597], ["Cl", "2a", 0, 0, 0.002], ["Cl", "6c", 0.1798, 0.8202, 0.2547]], "relaxed_in": "r²SCAN+rVV10", "starting_structure": "a calculated one from the Open Quantum Materials Database"}, "ground_state": {"method": "r²SCAN+rVV10", "program": "dft", "energy_above_hull_meV_per_atom": 6, "magnetic_order": "none"}, "notes_on_the_results": {"notes": ["Among the atoms of Hg, Vzz lies along 6 different directions."]}, "run_times": {"this_property": ["r²SCAN+rVV10 single point with electric field gradients (20 atoms, 100 k-points): 79 s on 4 vCPUs (Intel Xeon)."]}}